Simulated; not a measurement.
{"material": "amorphous Zr₀.₈Y₀.₂O₁.₉ on Ge", "family": "amorphous insulators on silicon, germanium and other cubic channels", "design": {"channel": "Ge", "host": "Zr", "guest": "Y", "share": 0.2, "nitrogen": 0}, "what": "one periodic stack of amorphous Zr₀.₈Y₀.₂O₁.₉ and Ge(001), with two interfaces", "formula": "Y8Zr32Ge88O92", "method": "A stack is periodic, with two abrupt interfaces on Ge(001), and has no native oxide, interlayer, hydrogen or fixed charge. The insulator has just enough extra anions to take the electrons of the faces' cut bonds. The insulator was melted and quenched between the faces by the learned potential PET-MAD, with every mass set to 25 u, under restraints that keep the channel whole, its back bonds free of anions, the anions apart and the film unpolarised. Then r²SCAN relaxed it for up to about eight steps at one k-point, with the channel's inner planes held, and lined up the two sides by the potentials at their atoms. The insulator's edges are medians over 6 cells of the glass alone, which PET-MAD quenched and r²SCAN relaxed. They are from PBE0 with 1/ε∞ of exact exchange, in one snapshot of PET-MAD's zero-point and 300 K vibrations. The channel's edges are HSE06's at r²SCAN's lattice, with the valence edge raised as spin–orbit coupling raises r²SCAN's. The code is our DFT code, but for the channel's lattice and spin–orbit shift and the glass's ε∞, which are VASP's.", "check_against_measurements": {"summary": "This method failed its check, against internal photoemission from one group on 12 channels and photoemission from seven groups on silicon. Between channels, a change in the insulator's conduction edge over the channel's valence edge was 0.68 eV off (root mean square), where 0.5 was allowed and predicting no change gives 0.70. A change of insulator was 0.69 eV off for electrons, against 0.64, and 0.87 for holes, against 0.92. Without silica, both were about twice as far off as predicting no change. Against internal photoemission, the conduction edges of insulators other than silica lay 0.5 eV too low on silicon, on average, and 0.5 eV too high on germanium. Barriers for holes were 0.7 eV too high on average, and Al₂O₃'s and HfO₂'s on silicon 0.9 to 2.3 eV too high. Nine of the alloy channels weren't compared, SiGe among them. The channel's gap, which the barrier for electrons subtracts, is unchecked, as are the density, the permittivity and the bonds.", "properties": {}}, "caveats": ["The potential feels no long-range field, and it sets where the ions near the interface end up, and so the interface's dipole. Melting eight pairs again in r²SCAN moved their mean barriers by up to 0.7 eV, and the standard errors leave that out.", "A stack has a gap if r²SCAN gives it over 0.3 eV at its one k-point. The others are averaged in, and the mean is unsound if they are the majority.", "By our own rule, a cell is partly crystallised if its cations' strongest Bragg peak is over half a perfect crystal's. Glassy ones have 0.15 to 0.4 of it, and some lie between.", "The hybrid's gaps of these glasses can miss those of real films by about 2 eV either way. Silica's is 9.9 eV against a measured 8.9 (Afanas'ev and Stesmans, 2000)."], "this_stack": {"electron_barrier_ev": 2.391, "hole_barrier_ev": 2.584, "r2scan_gap_at_one_k_point_ev": 0.706}, "mean_of_all_stacks": {"electron_barrier_ev": 2.213, "hole_barrier_ev": 2.762, "percent_with_a_gap": 100.0}, "partly_crystallised": false, "strongest_bragg_peak_of_the_cations": 0.261, "mean_atom_of_the_channel_faces": {"bonds_to_insulator_anions": 2.062, "bonds_to_insulator_cations": 0.0, "bonds_along_the_face": 0.0, "share_with_under_four_bonds": 0.062}, "largest_force_left_ev_angstrom": 0.137, "quench_ps": 13.8, "structure_from_learned_potential": {"lattice_angstrom": [[11.361, 0.0, 0.0], [0.0, 11.361, 0.0], [0.0, 0.0, 32.362]], "sites_fractional": [["Ge", 0.0342, 0.0055, 0.4396], ["Ge", 0.2377, 0.242, 0.4364], ["Ge", 0.9869, 0.4945, 0.4335], ["Ge", 0.2719, 0.7732, 0.4402], ["Ge", 0.4751, 0.9866, 0.4375], ["Ge", 0.7902, 0.2579, 0.4427], ["Ge", 0.5292, 0.5223, 0.4433], ["Ge", 0.7399, 0.7389, 0.4459], ["Ge", 0.1305, 0.3814, 0.3931], ["Ge", 0.3747, 0.1277, 0.3931], ["Ge", 0.1363, 0.8729, 0.3924], ["Ge", 0.3839, 0.629, 0.3987], ["Ge", 0.6356, 0.3724, 0.4007], ["Ge", 0.8862, 0.1157, 0.3969], ["Ge", 0.6261, 0.8749, 0.3993], ["Ge", 0.8673, 0.633, 0.3945], ["Ge", 0.0017, 0.2504, 0.3517], ["Ge", 0.2521, 0.0033, 0.3494], ["Ge", 0.0011, 0.7517, 0.3517], ["Ge", 0.2581, 0.5069, 0.3524], ["Ge", 0.5061, 0.2543, 0.3535], ["Ge", 0.751, 0.9988, 0.3539], ["Ge", 0.5045, 0.7518, 0.3527], ["Ge", 0.7484, 0.4988, 0.3521], ["Ge", 0.125, 0.125, 0.3072], ["Ge", 0.375, 0.375, 0.3072], ["Ge", 0.125, 0.625, 0.3072], ["Ge", 0.375, 0.875, 0.3072], ["Ge", 0.625, 0.125, 0.3072], ["Ge", 0.875, 0.375, 0.3072], ["Ge", 0.625, 0.625, 0.3072], ["Ge", 0.875, 0.875, 0.3072], ["Ge", 0.0, 0.0, 0.2633], ["Ge", 0.25, 0.25, 0.2633], ["Ge", 0.0, 0.5, 0.2633], ["Ge", 0.25, 0.75, 0.2633], ["Ge", 0.5, 0.0, 0.2633], ["Ge", 0.75, 0.25, 0.2633], ["Ge", 0.5, 0.5, 0.2633], ["Ge", 0.75, 0.75, 0.2633], ["Ge", 0.125, 0.375, 0.2194], ["Ge", 0.375, 0.125, 0.2194], ["Ge", 0.125, 0.875, 0.2194], ["Ge", 0.375, 0.625, 0.2194], ["Ge", 0.625, 0.375, 0.2194], ["Ge", 0.875, 0.125, 0.2194], ["Ge", 0.625, 0.875, 0.2194], ["Ge", 0.875, 0.625, 0.2194], ["Ge", 0.0, 0.25, 0.1755], ["Ge", 0.25, 0.0, 0.1755], ["Ge", 0.0, 0.75, 0.1755], ["Ge", 0.25, 0.5, 0.1755], ["Ge", 0.5, 0.25, 0.1755], ["Ge", 0.75, 0.0, 0.1755], ["Ge", 0.5, 0.75, 0.1755], ["Ge", 0.75, 0.5, 0.1755], ["Ge", 0.125, 0.125, 0.1316], ["Ge", 0.375, 0.375, 0.1316], ["Ge", 0.125, 0.625, 0.1316], ["Ge", 0.375, 0.875, 0.1316], ["Ge", 0.625, 0.125, 0.1316], ["Ge", 0.875, 0.375, 0.1316], ["Ge", 0.625, 0.625, 0.1316], ["Ge", 0.875, 0.875, 0.1316], ["Ge", 0.9946, 0.0006, 0.0865], ["Ge", 0.2521, 0.2504, 0.0872], ["Ge", 0.0042, 0.4979, 0.0895], ["Ge", 0.2546, 0.7431, 0.0864], ["Ge", 0.4983, 0.0025, 0.0861], ["Ge", 0.7484, 0.251, 0.0865], ["Ge", 0.4991, 0.5061, 0.0853], ["Ge", 0.7459, 0.7568, 0.0848], ["Ge", 0.1302, 0.3786, 0.0448], ["Ge", 0.3794, 0.1359, 0.0406], ["Ge", 0.1149, 0.8604, 0.0465], ["Ge", 0.3844, 0.6312, 0.0366], ["Ge", 0.6242, 0.3797, 0.0424], ["Ge", 0.8648, 0.1208, 0.0411], ["Ge", 0.6308, 0.8942, 0.0388], ["Ge", 0.8788, 0.621, 0.0479], ["Ge", 0.9793, 0.2739, 0.0042], ["Ge", 0.2364, 0.9955, 0.0082], ["Ge", 0.026, 0.7017, 0.0008], ["Ge", 0.2697, 0.4795, 0.9966], ["Ge", 0.5119, 0.2622, 0.9918], ["Ge", 0.7318, 0.0349, 0.984], ["Ge", 0.4805, 0.8004, 0.9919], ["Ge", 0.7744, 0.4888, 0.0018], ["O", 0.2918, 0.2076, 0.8216], ["O", 0.6142, 0.33, 0.8517], ["O", 0.0595, 0.9199, 0.7196], ["Zr", 0.3274, 0.5877, 0.7424], ["O", 0.9477, 0.7368, 0.5655], ["Zr", 0.8667, 0.5953, 0.9105], ["O", 0.8319, 0.577, 0.6251], ["O", 0.8726, 0.3772, 0.9811], ["O", 0.6122, 0.8947, 0.5396], ["O", 0.4949, 0.8133, 0.9391], ["Zr", 0.9908, 0.615, 0.6082], ["O", 0.5945, 0.4047, 0.7769], ["O", 0.728, 0.6056, 0.7722], ["O", 0.8487, 0.2013, 0.9041], ["O", 0.1779, 0.3145, 0.8951], ["O", 0.6425, 0.6243, 0.4652], ["O", 0.5219, 0.9183, 0.7021], ["Zr", 0.5567, 0.011, 0.8373], ["O", 0.7672, 0.4338, 0.5238], ["Zr", 0.7654, 0.841, 0.5574], ["Zr", 0.6525, 0.6255, 0.6216], ["O", 0.3085, 0.6899, 0.8772], ["Zr", 0.991, 0.3214, 0.906], ["Zr", 0.4369, 0.8509, 0.7487], ["O", 0.7412, 0.2212, 0.6691], ["O", 0.5681, 0.5968, 0.8376], ["O", 0.3238, 0.9793, 0.7685], ["O", 0.3288, 0.6909, 0.7974], ["Y", 0.3203, 0.103, 0.6174], ["Zr", 0.8203, 0.0357, 0.8776], ["O", 0.8505, 0.3061, 0.5929], ["O", 0.0306, 0.4807, 0.5687], ["O", 0.4025, 0.246, 0.6471], ["O", 0.928, 0.2828, 0.7159], ["O", 0.3871, 0.3874, 0.8612], ["Zr", 0.9726, 0.9397, 0.7766], ["O", 0.4449, 0.4778, 0.7113], ["O", 0.1873, 0.5305, 0.8512], ["O", 0.1816, 0.209, 0.5881], ["O", 0.5109, 0.719, 0.64], ["O", 0.0146, 0.5022, 0.9132], ["Zr", 0.1875, 0.3604, 0.8314], ["O", 0.9669, 0.7256, 0.9502], ["O", 0.2071, 0.7822, 0.9409], ["O", 0.394, 0.9752, 0.854], ["O", 0.047, 0.239, 0.9575], ["O", 0.8191, 0.7842, 0.4903], ["Zr", 0.9369, 0.4096, 0.5229], ["Zr", 0.3474, 0.3372, 0.6923], ["O", 0.6863, 0.6697, 0.5586], ["O", 0.0004, 0.5509, 0.4849], ["Zr", 0.708, 0.4702, 0.8307], ["O", 0.5839, 0.4903, 0.591], ["O", 0.8815, 0.7855, 0.7828], ["Zr", 0.787, 0.1738, 0.5536], ["O", 0.3785, 0.2407, 0.7422], ["O", 0.6732, 0.5223, 0.6782], ["O", 0.2861, 0.4941, 0.9409], ["Zr", 0.6029, 0.5349, 0.7338], ["O", 0.555, 0.8746, 0.7936], ["O", 0.0154, 0.4175, 0.6477], ["Zr", 0.2361, 0.0301, 0.8234], ["Y", 0.3448, 0.942, 0.9208], ["O", 0.1915, 0.7241, 0.4816], ["Zr", 0.0734, 0.8842, 0.9192], ["O", 0.2878, 0.7567, 0.7172], ["O", 0.7514, 0.5747, 0.957], ["O", 0.3693, 0.9178, 0.9929], ["O", 0.4929, 0.4759, 0.493], ["O", 0.0996, 0.3572, 0.7722], ["O", 0.8725, 0.0635, 0.7455], ["Zr", 0.3425, 0.3049, 0.9195], ["O", 0.0627, 0.7317, 0.8775], ["O", 0.9068, 0.3666, 0.4544], ["O", 0.2639, 0.2815, 0.4871], ["Zr", 0.5609, 0.8811, 0.6436], ["Zr", 0.1645, 0.834, 0.6829], ["Y", 0.6985, 0.7567, 0.8154], ["Zr", 0.1634, 0.714, 0.8252], ["O", 0.7065, 0.9125, 0.8536], ["O", 0.7816, 0.2008, 0.4923], ["O", 0.9323, 0.5249, 0.7174], ["O", 0.5335, 0.3302, 0.9398], ["O", 0.617, 0.1646, 0.5603], ["O", 0.0002, 0.2475, 0.537], ["O", 0.9094, 0.9417, 0.916], ["Zr", 0.173, 0.6214, 0.9171], ["O", 0.1324, 0.1259, 0.4518], ["O", 0.1265, 0.8797, 0.806], ["O", 0.8291, 0.0082, 0.5631], ["O", 0.3745, 0.8809, 0.459], ["O", 0.1657, 0.0028, 0.9599], ["O", 0.4788, 0.9888, 0.607], ["Zr", 0.4575, 0.2947, 0.8004], ["O", 0.18, 0.262, 0.6914], ["O", 0.8589, 0.4305, 0.7989], ["O", 0.1046, 0.0986, 0.7797], ["O", 0.4973, 0.6747, 0.7431], ["Y", 0.0154, 0.7532, 0.503], ["O", 0.7947, 0.4234, 0.8905], ["Zr", 0.511, 0.0382, 0.5414], ["O", 0.1746, 0.9733, 0.879], ["Y", 0.8166, 0.3998, 0.66], ["O", 0.3711, 0.1391, 0.9238], ["O", 0.1337, 0.5955, 0.9851], ["O", 0.9864, 0.1466, 0.6417], ["Y", 0.223, 0.0999, 0.7266], ["O", 0.3536, 0.3316, 0.9867], ["O", 0.6465, 0.1108, 0.8827], ["Zr", 0.6236, 0.5222, 0.5334], ["Zr", 0.0311, 0.2816, 0.6055], ["O", 0.8059, 0.6298, 0.8538], ["O", 0.5419, 0.1446, 0.8006], ["O", 0.0198, 0.2916, 0.8452], ["Zr", 0.9131, 0.5886, 0.7725], ["O", 0.3356, 0.0673, 0.5482], ["O", 0.0911, 0.72, 0.6443], ["O", 0.3408, 0.4604, 0.7896], ["O", 0.2236, 0.493, 0.7032], ["Y", 0.9474, 0.2327, 0.7864], ["Zr", 0.678, 0.2745, 0.9059], ["Zr", 0.392, 0.5685, 0.8434], ["O", 0.2463, 0.9836, 0.667], ["O", 0.9107, 0.0513, 0.8257], ["Y", 0.1763, 0.1486, 0.5231], ["O", 0.525, 0.065, 0.4796], ["Zr", 0.8722, 0.1352, 0.6884], ["Zr", 0.0723, 0.4026, 0.7116], ["O", 0.0299, 0.9463, 0.4895], ["O", 0.7171, 0.8213, 0.6203], ["O", 0.0856, 0.6275, 0.7797], ["O", 0.6421, 0.1664, 0.974]]}, "structure_after_r2scan": {"lattice_angstrom": [[11.361, 0.0, 0.0], [0.0, 11.361, 0.0], [0.0, 0.0, 32.362]], "sites_fractional": [["Ge", 0.0297, 0.0071, 0.4357], ["Ge", 0.2299, 0.2392, 0.435], ["Ge", 0.9823, 0.4904, 0.4323], ["Ge", 0.2653, 0.7732, 0.439], ["Ge", 0.4691, 0.9849, 0.4376], ["Ge", 0.7875, 0.2615, 0.4379], ["Ge", 0.5237, 0.5177, 0.4434], ["Ge", 0.7301, 0.7348, 0.4442], ["Ge", 0.1267, 0.3804, 0.3923], ["Ge", 0.3723, 0.1277, 0.3935], ["Ge", 0.1354, 0.8743, 0.3907], ["Ge", 0.3788, 0.6264, 0.3997], ["Ge", 0.6317, 0.3746, 0.3995], ["Ge", 0.8838, 0.1185, 0.3944], ["Ge", 0.6214, 0.8757, 0.3993], ["Ge", 0.8661, 0.633, 0.3946], ["Ge", 0.0009, 0.2502, 0.35], ["Ge", 0.2526, 0.0039, 0.3484], ["Ge", 0.0005, 0.751, 0.3508], ["Ge", 0.2565, 0.5051, 0.3516], ["Ge", 0.504, 0.2528, 0.3525], ["Ge", 0.749, 0.9972, 0.3526], ["Ge", 0.5014, 0.7493, 0.3527], ["Ge", 0.7478, 0.4994, 0.3513], ["Ge", 0.125, 0.125, 0.3072], ["Ge", 0.375, 0.375, 0.3072], ["Ge", 0.125, 0.625, 0.3072], ["Ge", 0.375, 0.875, 0.3072], ["Ge", 0.625, 0.125, 0.3072], ["Ge", 0.875, 0.375, 0.3072], ["Ge", 0.625, 0.625, 0.3072], ["Ge", 0.875, 0.875, 0.3072], ["Ge", 0.0, 0.0, 0.2633], ["Ge", 0.25, 0.25, 0.2633], ["Ge", 0.0, 0.5, 0.2633], ["Ge", 0.25, 0.75, 0.2633], ["Ge", 0.5, 0.0, 0.2633], ["Ge", 0.75, 0.25, 0.2633], ["Ge", 0.5, 0.5, 0.2633], ["Ge", 0.75, 0.75, 0.2633], ["Ge", 0.125, 0.375, 0.2194], ["Ge", 0.375, 0.125, 0.2194], ["Ge", 0.125, 0.875, 0.2194], ["Ge", 0.375, 0.625, 0.2194], ["Ge", 0.625, 0.375, 0.2194], ["Ge", 0.875, 0.125, 0.2194], ["Ge", 0.625, 0.875, 0.2194], ["Ge", 0.875, 0.625, 0.2194], ["Ge", 0.0, 0.25, 0.1755], ["Ge", 0.25, 0.0, 0.1755], ["Ge", 0.0, 0.75, 0.1755], ["Ge", 0.25, 0.5, 0.1755], ["Ge", 0.5, 0.25, 0.1755], ["Ge", 0.75, 0.0, 0.1755], ["Ge", 0.5, 0.75, 0.1755], ["Ge", 0.75, 0.5, 0.1755], ["Ge", 0.125, 0.125, 0.1316], ["Ge", 0.375, 0.375, 0.1316], ["Ge", 0.125, 0.625, 0.1316], ["Ge", 0.375, 0.875, 0.1316], ["Ge", 0.625, 0.125, 0.1316], ["Ge", 0.875, 0.375, 0.1316], ["Ge", 0.625, 0.625, 0.1316], ["Ge", 0.875, 0.875, 0.1316], ["Ge", 0.9987, 0.995, 0.0879], ["Ge", 0.2511, 0.2508, 0.0878], ["Ge", 0.004, 0.4976, 0.09], ["Ge", 0.2532, 0.743, 0.0866], ["Ge", 0.4951, 0.0038, 0.0859], ["Ge", 0.7449, 0.2532, 0.0871], ["Ge", 0.4992, 0.5051, 0.0857], ["Ge", 0.7488, 0.7521, 0.0867], ["Ge", 0.1294, 0.3787, 0.045], ["Ge", 0.3701, 0.1308, 0.0408], ["Ge", 0.1125, 0.8563, 0.0457], ["Ge", 0.3777, 0.6255, 0.037], ["Ge", 0.6188, 0.3763, 0.0413], ["Ge", 0.8797, 0.1287, 0.0448], ["Ge", 0.6151, 0.8683, 0.0404], ["Ge", 0.8749, 0.6164, 0.0481], ["Ge", 0.9808, 0.2778, 0.004], ["Ge", 0.2348, 0.989, 0.0082], ["Ge", 0.0198, 0.6983, 0.0019], ["Ge", 0.2635, 0.4791, 0.9963], ["Ge", 0.4978, 0.2559, 0.994], ["Ge", 0.7128, 0.04, 0.0106], ["Ge", 0.4667, 0.7874, 0.9905], ["Ge", 0.7696, 0.4854, 0.0025], ["O", 0.2746, 0.2057, 0.8193], ["O", 0.6035, 0.3319, 0.8497], ["O", 0.0337, 0.9049, 0.72], ["Zr", 0.3082, 0.5915, 0.7436], ["O", 0.9311, 0.745, 0.5623], ["Zr", 0.8539, 0.5947, 0.9105], ["O", 0.8235, 0.5948, 0.6265], ["O", 0.8673, 0.373, 0.9821], ["O", 0.5909, 0.8975, 0.5425], ["O", 0.4845, 0.799, 0.938], ["Zr", 0.9781, 0.6339, 0.6065], ["O", 0.5771, 0.4098, 0.776], ["O", 0.7124, 0.6046, 0.7732], ["O", 0.8378, 0.2032, 0.9033], ["O", 0.1688, 0.31, 0.895], ["O", 0.6343, 0.6211, 0.4637], ["O", 0.5107, 0.9183, 0.701], ["Zr", 0.5434, 0.0125, 0.837], ["O", 0.7689, 0.4429, 0.5201], ["Zr", 0.7487, 0.842, 0.5539], ["Zr", 0.6462, 0.6398, 0.622], ["O", 0.2937, 0.6976, 0.8782], ["Zr", 0.9832, 0.3205, 0.9063], ["Zr", 0.4236, 0.8542, 0.7481], ["O", 0.723, 0.2286, 0.6712], ["O", 0.5525, 0.598, 0.8386], ["O", 0.3104, 0.9813, 0.7695], ["O", 0.3151, 0.6911, 0.7992], ["Y", 0.3046, 0.1149, 0.6204], ["Zr", 0.8069, 0.0335, 0.8789], ["O", 0.8346, 0.2988, 0.5863], ["O", 0.0152, 0.4905, 0.571], ["O", 0.3898, 0.2641, 0.6448], ["O", 0.9229, 0.2702, 0.7229], ["O", 0.3783, 0.3823, 0.8611], ["Zr", 0.9564, 0.9366, 0.7763], ["O", 0.4268, 0.4871, 0.7116], ["O", 0.1817, 0.5299, 0.8551], ["O", 0.1642, 0.2153, 0.5897], ["O", 0.498, 0.7268, 0.6372], ["O", 0.0016, 0.5008, 0.9142], ["Zr", 0.1777, 0.3617, 0.8302], ["O", 0.9552, 0.7257, 0.9524], ["O", 0.1934, 0.7782, 0.9432], ["O", 0.3812, 0.9746, 0.8543], ["O", 0.0418, 0.2351, 0.9573], ["O", 0.7998, 0.7815, 0.4904], ["Zr", 0.938, 0.4137, 0.5232], ["Zr", 0.3295, 0.3484, 0.6911], ["O", 0.6603, 0.6713, 0.558], ["O", 0.0006, 0.5482, 0.4836], ["Zr", 0.6952, 0.4749, 0.8292], ["O", 0.6183, 0.4737, 0.595], ["O", 0.8646, 0.784, 0.7848], ["Zr", 0.7793, 0.168, 0.5455], ["O", 0.3653, 0.2518, 0.7411], ["O", 0.6557, 0.534, 0.6768], ["O", 0.2795, 0.4936, 0.9407], ["Zr", 0.5877, 0.541, 0.733], ["O", 0.543, 0.8797, 0.7929], ["O", 0.9721, 0.3944, 0.6506], ["Zr", 0.2208, 0.0266, 0.8245], ["Y", 0.3321, 0.9292, 0.92], ["O", 0.1807, 0.7294, 0.4803], ["Zr", 0.0576, 0.8819, 0.9225], ["O", 0.2728, 0.7605, 0.7183], ["O", 0.7426, 0.5714, 0.9581], ["O", 0.367, 0.9124, 0.9921], ["O", 0.493, 0.4687, 0.4939], ["O", 0.0917, 0.3526, 0.7722], ["O", 0.8493, 0.053, 0.7459], ["Zr", 0.3315, 0.2985, 0.9191], ["O", 0.046, 0.7299, 0.8802], ["O", 0.9055, 0.3624, 0.4537], ["O", 0.2557, 0.2894, 0.4848], ["Zr", 0.5485, 0.889, 0.6421], ["Zr", 0.1523, 0.8435, 0.6835], ["Y", 0.6818, 0.7572, 0.816], ["Zr", 0.1522, 0.7188, 0.8287], ["O", 0.6917, 0.9114, 0.8552], ["O", 0.7634, 0.1941, 0.4853], ["O", 0.9352, 0.5379, 0.7208], ["O", 0.5317, 0.3102, 0.9418], ["O", 0.6116, 0.1697, 0.5581], ["O", 0.9896, 0.247, 0.5349], ["O", 0.8947, 0.9497, 0.9213], ["Zr", 0.161, 0.6177, 0.9181], ["O", 0.1297, 0.1213, 0.453], ["O", 0.1124, 0.8788, 0.8062], ["O", 0.82, 0.0032, 0.5563], ["O", 0.3684, 0.879, 0.4581], ["O", 0.1597, 0.9983, 0.9606], ["O", 0.464, 0.0029, 0.6088], ["Zr", 0.4473, 0.2995, 0.8009], ["O", 0.1676, 0.2642, 0.6885], ["O", 0.8458, 0.4318, 0.7993], ["O", 0.0874, 0.0934, 0.7805], ["O", 0.482, 0.6794, 0.7445], ["Y", 0.0021, 0.7536, 0.4993], ["O", 0.7813, 0.4272, 0.8902], ["Zr", 0.4972, 0.046, 0.5428], ["O", 0.1607, 0.9612, 0.8797], ["Y", 0.7591, 0.3941, 0.6412], ["O", 0.358, 0.1333, 0.9237], ["O", 0.1233, 0.589, 0.9857], ["O", 0.9592, 0.1318, 0.6419], ["Y", 0.2166, 0.1189, 0.7314], ["O", 0.3458, 0.3305, 0.986], ["O", 0.636, 0.1135, 0.8819], ["Zr", 0.6217, 0.515, 0.5346], ["Zr", 0.0073, 0.268, 0.6086], ["O", 0.7928, 0.6314, 0.8539], ["O", 0.5277, 0.1474, 0.8008], ["O", 0.0098, 0.298, 0.8458], ["Zr", 0.9021, 0.5935, 0.7753], ["O", 0.323, 0.0787, 0.5505], ["O", 0.0852, 0.7349, 0.641], ["O", 0.3255, 0.4626, 0.7914], ["O", 0.2029, 0.4949, 0.7051], ["Y", 0.9367, 0.2279, 0.7895], ["Zr", 0.6702, 0.2788, 0.9029], ["Zr", 0.3771, 0.5702, 0.845], ["O", 0.2337, 0.998, 0.6725], ["O", 0.8967, 0.0496, 0.8273], ["Y", 0.1713, 0.1634, 0.5236], ["O", 0.5121, 0.0625, 0.4811], ["Zr", 0.8532, 0.1404, 0.6917], ["Zr", 0.0476, 0.4007, 0.7113], ["O", 0.0041, 0.9384, 0.4826], ["O", 0.7055, 0.8255, 0.6194], ["O", 0.074, 0.6239, 0.7862], ["O", 0.6321, 0.1396, 0.9823]]}, "definitions": "The barrier for holes is the channel's valence edge less the insulator's, and that for electrons is the insulator's conduction edge less the channel's. By our own rule, the glass's valence edge passes over one filled level for every 20 anions, which in oxides usually puts it 0.2 to 0.7 eV under the highest, and with nitrogen can put it further. Its conduction edge passes over up to as many empty levels that are spread over fewer than ten atoms.", "run_times": ["r²SCAN and HSE06 on the channel's crystal in our DFT code (8 atoms): 44 s on 16 vCPUs (Intel Xeon).", "melt, quench and vibrations of the glass with PET-MAD, 6 runs (87 atoms): 726 to 2,023 s each on 4 vCPUs (AMD EPYC, Intel Xeon).", "r²SCAN relaxation of the glass in our DFT code, 6 runs (87 atoms): 100 to 357 s each on 16 vCPUs (AMD EPYC, Intel Xeon).", "levels of the glass in our DFT code, once with HSE06 and twice with dielectric-dependent PBE0, 6 runs (87 atoms): 132 to 382 s each on 16 vCPUs (AMD EPYC).", "melt and quench of the insulator on the channel with PET-MAD, 10 runs (220 atoms): 505 to 1,311 s each on 16 vCPUs (AMD EPYC, Intel Xeon).", "r²SCAN relaxation of the stack in our DFT code, 10 runs (220 atoms): 168 to 825 s each on 16 vCPUs (AMD EPYC, Intel Xeon)."]}